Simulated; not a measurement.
{"material": "amorphous SiO₂/largely crystalline HfO₂ with an oxide layer of U", "family": "dipole layers between amorphous silica and largely crystalline hafnia", "design": {"dopant": "U", "codopant": null, "share": 50}, "added_cations_1e14_per_cm2": {"U": 7.26}, "method": "Learned potentials made this structure. NEP89 quenched the two films, and PET-MAD relaxed them, and then, with every mass set to 25 u, melted the middle of the stack at 5000 K, held it at 3200 K for 4.5 ps, cooled it to 1400 K in 9 ps and then to 100 K, and relaxed it. r²SCAN at 500 eV (PAW, Γ point, dipole correction) then relaxed it for up to 12 steps, towards 0.12 eV/Å. Atoms tagged 0 stayed where the potentials put them, and those tagged 2 moved as one body. The undoped stacks' and crystalline oxides' values were calculated beforehand in the DFT code, with the same PAW files. A threshold shift is the vacuum step of a blank, which is the same stack with a layer of HfO₂, less this stack's.", "check_against_measurements": "This method missed its check: for six elements, differences between mean shifts were 0.32 V off, where 0.25 was allowed and predicting no change gives 0.44. That supports a large change's direction, and not its size. The other quantities are unchecked. No measured shift was compared for U.", "limits": "There is no silicon channel, gate metal or fixed charge, and the layer was put at the interface by hand. The potentials have no explicit long-range electrostatics. PET-MAD's energies favour large dipoles more than r²SCAN's do, so it probably exaggerates differences between layers. The slab's free faces can set its gap. The melt's height is fixed by an assumed volume for each oxide, which the added thickness mostly repeats.", "note": "This is one small glass. Its step scatters from glass to glass by 0.6 to 1.2 V, depending on the layer, so only the mean of many is a prediction. A state's shares are as the DFT code divides it among the atoms, and another division would give other shares.", "zero_of_the_shifts": "The blank only adds HfO₂ to HfO₂, which should shift nothing, yet its vacuum step lies 0.26 ± 0.05 V from that of the stack with no layer, for an unknown cause. So the zero of these shifts is unsure by about that much, and those from the blank were mostly more negative than the measured ones.", "threshold_shift_of_all_cells_V": {"mean": -0.264, "standard_error": 0.067, "cells": 119, "mean_from_the_stack_with_no_layer": -0.005}, "r2SCAN": {"vacuum_step_hafnia_less_silica_eV": -0.917, "slab_gap_eV": 1.118, "highest_filled_state_shares": {"Si": 0.0, "O": 0.95, "Hf": 0.05, "U": 0.0}, "lowest_empty_state_shares": {"Si": 0.0, "O": 0.1, "Hf": 0.0, "U": 0.9}, "threshold_shift_V": -0.924, "largest_force_left_eV_per_angstrom": 0.95, "dopants": {"U": {"effective_coordination_number": 4.84, "oxygen_bond_angstrom": 2.039, "share_of_its_oxygens_on_Si": 0.29, "share_of_its_oxygens_on_Hf": 0.49}}, "Si_O_Si_bridges": 38, "oxygens_on_one_Si": 20, "O_O_bonds": 0}, "structure_from_the_learned_potentials": {"cell_angstrom": [10.5, 10.5, 31.0], "elements": "Si O O O O Si Si O O O Si O Si O O Si Si O Si Si O O O O O O O Si O O Si O O O O O O O Si O Si Si O O Si O Si O O O O Si O O O O Si O O O Si O O Si O O Si O O Si Si Si O O O O Hf O O Hf Hf O O O O O Hf O O O O O Hf O O O Hf O O O O O O Hf O O Hf Hf Hf O O O O O Hf O O Hf Hf Hf O O Hf O O Hf O O O O Hf Hf O O Hf O Hf O Hf Hf O Hf Hf O U O U O O U U O O O O O O O O O O O U O O O O O O O U U O O U O", "tags": "11111010010010001101010101001101001111001001101010010010000111100101101111211121121112111212112221221111212212122111111222222121212211222212222211111111111111111111111111111111", "positions_angstrom": [[1.728, 2.714, 18.481], [9.836, 9.234, 15.286], [2.576, 8.472, 10.467], [3.097, 1.379, 14.801], [7.202, 4.496, 11.933], [1.683, 9.349, 6.15], [9.153, 6.877, 9.829], [3.358, 4.165, 8.745], [4.925, 0.256, 5.907], [8.168, 7.97, 10.621], [9.61, 0.079, 6.334], [5.833, 0.377, 8.374], [3.584, 2.343, 11.687], [0.012, 7.313, 9.026], [5.95, 8.423, 5.578], [5.747, 9.278, 8.644], [8.208, 1.607, 10.158], [2.447, 3.404, 12.12], [7.364, 8.308, 6.422], [6.52, 3.006, 12.126], [2.105, 6.207, 7.993], [2.094, 6.022, 12.85], [8.967, 1.576, 6.156], [5.895, 0.16, 14.662], [4.511, 8.769, 7.698], [5.27, 8.733, 10.101], [7.072, 8.589, 8.005], [4.584, 9.181, 6.104], [3.128, 9.439, 14.391], [3.351, 0.923, 12.371], [1.116, 0.447, 8.455], [4.93, 3.062, 12.282], [8.209, 4.13, 6.846], [3.106, 8.949, 5.426], [0.821, 1.135, 13.717], [4.296, 7.598, 12.326], [7.249, 2.402, 13.455], [8.3, 10.483, 10.09], [8.014, 2.541, 7.078], [8.266, 6.064, 8.746], [7.537, 0.452, 20.487], [0.682, 6.831, 7.621], [0.907, 7.991, 6.543], [1.625, 9.696, 12.605], [8.871, 9.382, 11.137], [1.533, 2.036, 8.44], [2.448, 0.298, 13.612], [8.243, 2.182, 8.65], [1.525, 5.124, 10.414], [2.145, 10.183, 7.461], [6.48, 2.259, 6.67], [1.417, 9.416, 11.061], [10.131, 0.107, 7.891], [10.202, 5.732, 6.965], [0.84, 7.922, 17.911], [7.892, 6.78, 6.253], [8.597, 5.654, 7.196], [3.987, 2.076, 7.48], [8.492, 9.428, 6.014], [9.449, 5.885, 11.08], [1.586, 4.774, 12.012], [3.883, 6.374, 9.969], [9.33, 2.038, 11.288], [5.31, 1.259, 7.111], [0.48, 10.253, 5.456], [3.628, 2.049, 10.104], [3.064, 2.584, 8.678], [1.308, 0.143, 10.011], [10.388, 8.871, 11.007], [2.675, 5.5, 9.313], [4.043, 7.807, 10.755], [0.16, 4.328, 14.423], [3.354, 9.237, 17.232], [3.284, 2.668, 21.541], [1.936, 9.27, 23.76], [2.129, 9.119, 20.058], [5.374, 2.614, 21.446], [8.529, 7.426, 16.408], [8.934, 9.27, 23.758], [9.074, 3.099, 21.539], [1.891, 4.359, 21.295], [3.686, 8.944, 25.572], [10.332, 5.248, 17.391], [8.682, 10.096, 12.608], [5.443, 4.283, 20.421], [1.931, 1.297, 23.558], [8.832, 6.27, 20.94], [0.616, 2.614, 21.555], [6.728, 7.477, 20.613], [5.435, 4.018, 23.758], [4.851, 7.622, 15.365], [8.936, 4.022, 23.762], [5.25, 9.348, 21.064], [1.972, 1.368, 19.325], [3.684, 1.251, 25.513], [0.184, 6.503, 25.523], [3.686, 10.383, 24.042], [0.14, 4.268, 12.753], [7.185, 6.502, 25.518], [1.936, 4.022, 23.757], [10.043, 7.752, 21.433], [4.182, 7.672, 21.135], [3.713, 10.403, 21.881], [3.334, 3.254, 15.48], [0.187, 3.692, 25.572], [0.153, 2.645, 17.924], [5.434, 7.798, 25.148], [0.184, 10.385, 24.043], [5.702, 5.71, 15.828], [7.183, 3.692, 25.574], [0.634, 10.152, 21.944], [0.184, 8.946, 25.572], [8.932, 1.298, 23.562], [6.019, 6.646, 17.668], [3.307, 7.175, 14.045], [3.921, 5.346, 14.925], [7.811, 9.801, 19.337], [5.426, 6.005, 21.4], [1.342, 8.157, 21.777], [8.934, 7.798, 25.149], [8.936, 6.549, 23.564], [3.686, 6.502, 25.52], [5.434, 2.546, 25.148], [5.432, 1.297, 23.562], [0.184, 1.252, 25.515], [1.938, 1.086, 21.286], [7.183, 8.943, 25.573], [9.164, 7.584, 13.27], [5.432, 6.545, 23.565], [5.175, 9.007, 19.098], [8.935, 2.547, 25.148], [1.934, 7.799, 25.152], [10.467, 5.046, 21.919], [7.304, 5.441, 22.008], [0.185, 5.137, 24.049], [5.436, 9.268, 23.756], [3.686, 5.136, 24.047], [7.185, 1.251, 25.519], [6.605, 1.895, 15.661], [7.185, 5.134, 24.046], [1.933, 6.549, 23.567], [1.935, 2.547, 25.144], [7.186, 10.385, 24.045], [3.684, 3.693, 25.572], [4.637, 9.852, 15.98], [7.566, 4.785, 16.815], [7.072, 8.094, 18.481], [1.831, 4.041, 19.399], [7.823, 2.215, 17.235], [9.413, 1.587, 13.4], [8.053, 9.063, 14.729], [2.781, 2.926, 17.28], [3.616, 5.22, 22.033], [1.691, 7.193, 15.437], [9.591, 3.192, 14.902], [8.419, 0.817, 14.995], [5.985, 1.054, 20.273], [3.401, 6.329, 18.025], [6.75, 8.421, 13.684], [7.023, 5.831, 14.288], [9.894, 5.713, 14.723], [7.115, 10.079, 21.843], [10.482, 7.174, 16.32], [7.199, 2.809, 22.122], [6.81, 2.114, 10.81], [6.752, 9.245, 16.643], [8.767, 1.452, 20.447], [1.851, 6.58, 20.517], [5.175, 1.13, 16.825], [8.669, 6.957, 19.027], [9.023, 3.796, 17.568], [8.296, 5.995, 12.782], [8.87, 4.342, 19.957], [5.451, 3.552, 15.626], [2.834, 7.727, 18.977], [1.589, 4.06, 15.007]]}, "structure_after_r2SCAN": {"cell_angstrom": [10.5, 10.5, 31.0], "elements": "Si O O O O Si Si O O O Si O Si O O Si Si O Si Si O O O O O O O Si O O Si O O O O O O O Si O Si Si O O Si O Si O O O O Si O O O O Si O O O Si O O Si O O Si O O Si Si Si O O O O Hf O O Hf Hf O O O O O Hf O O O O O Hf O O O Hf O O O O O O Hf O O Hf Hf Hf O O O O O Hf O O Hf Hf Hf O O Hf O O Hf O O O O Hf Hf O O Hf O Hf O Hf Hf O Hf Hf O U O U O O U U O O O O O O O O O O O U O O O O O O O U U O O U O", "tags": "11111010010010001101010101001101001111001001101010010010000111100101101111211121121112111212112221221111212212122111111222222121212211222212222211111111111111111111111111111111", "positions_angstrom": [[1.983, 2.487, 18.289], [10.116, 9.13, 15.336], [2.626, 8.476, 10.638], [3.054, 1.28, 14.549], [7.221, 4.549, 11.95], [1.683, 9.349, 6.15], [9.17, 6.837, 9.836], [3.358, 4.165, 8.745], [4.925, 0.256, 5.907], [8.247, 7.981, 10.608], [9.61, 0.079, 6.334], [5.833, 0.377, 8.374], [3.74, 2.225, 11.622], [0.012, 7.313, 9.026], [5.95, 8.423, 5.578], [5.747, 9.278, 8.644], [8.168, 1.594, 10.126], [2.484, 3.164, 12.041], [7.364, 8.308, 6.422], [6.572, 3.071, 12.104], [2.105, 6.207, 7.993], [2.29, 5.762, 12.823], [8.967, 1.576, 6.156], [6.266, -0.156, 14.564], [4.511, 8.769, 7.698], [5.292, 8.728, 10.103], [7.072, 8.589, 8.005], [4.584, 9.181, 6.104], [3.572, 9.248, 14.199], [3.758, 0.711, 12.197], [1.116, 0.447, 8.455], [4.98, 3.052, 12.331], [8.209, 4.13, 6.846], [3.106, 8.949, 5.426], [0.671, 1.416, 13.42], [4.455, 7.44, 12.289], [7.337, 2.38, 13.415], [8.288, 10.472, 10.062], [8.014, 2.541, 7.078], [8.266, 6.064, 8.746], [7.889, 0.312, 20.288], [0.682, 6.831, 7.621], [0.907, 7.991, 6.543], [1.688, 9.877, 12.669], [8.916, 9.401, 11.113], [1.533, 2.036, 8.44], [2.94, 0.072, 13.462], [8.243, 2.182, 8.65], [1.556, 5.045, 10.419], [2.145, 10.183, 7.461], [6.48, 2.259, 6.67], [1.473, 9.476, 11.118], [10.131, 0.107, 7.891], [10.202, 5.732, 6.965], [1.131, 7.611, 17.807], [7.892, 6.78, 6.253], [8.597, 5.654, 7.196], [3.987, 2.076, 7.48], [8.492, 9.428, 6.014], [9.479, 5.88, 11.11], [1.658, 4.568, 11.98], [3.88, 6.394, 9.924], [9.329, 2.06, 11.182], [5.31, 1.259, 7.111], [0.48, 10.253, 5.456], [3.734, 2.019, 10.039], [3.064, 2.584, 8.678], [1.384, 0.146, 10.007], [10.457, 8.937, 11.058], [2.675, 5.5, 9.313], [4.105, 7.777, 10.764], [0.284, 4.247, 14.419], [3.561, 8.89, 17.126], [3.642, 2.469, 21.304], [2.296, 9.077, 23.537], [2.495, 8.849, 19.813], [5.73, 2.462, 21.234], [8.674, 7.278, 16.164], [9.295, 9.077, 23.536], [9.444, 2.902, 21.388], [2.256, 4.15, 21.088], [4.046, 8.75, 25.35], [10.521, 5.065, 17.135], [8.697, 10.095, 12.575], [5.81, 4.12, 20.198], [2.292, 1.104, 23.336], [9.266, 6.07, 20.823], [0.974, 2.409, 21.374], [7.046, 7.414, 20.498], [5.795, 3.825, 23.536], [5.132, 7.411, 15.344], [9.296, 3.828, 23.539], [5.603, 9.198, 20.889], [2.254, 1.142, 19.11], [4.045, 1.058, 25.29], [0.544, 6.31, 25.301], [4.047, 10.189, 23.819], [0.221, 4.093, 12.744], [7.546, 6.308, 25.295], [2.297, 3.828, 23.534], [10.524, 7.52, 21.292], [4.516, 7.495, 20.927], [4.024, 10.183, 21.669], [3.47, 3.109, 15.28], [0.548, 3.499, 25.349], [0.408, 2.421, 17.727], [5.795, 7.604, 24.926], [0.544, 10.191, 23.82], [5.929, 5.425, 15.932], [7.544, 3.499, 25.351], [1.011, 9.946, 21.716], [0.545, 8.752, 25.349], [9.293, 1.105, 23.339], [6.276, 6.494, 17.665], [3.503, 6.893, 13.978], [4.19, 5.157, 14.836], [8.208, 9.652, 19.162], [5.777, 5.837, 21.193], [1.805, 8.0, 21.597], [9.295, 7.605, 24.927], [9.297, 6.356, 23.342], [4.047, 6.308, 25.298], [5.795, 2.353, 24.925], [5.793, 1.104, 23.34], [0.545, 1.058, 25.292], [2.284, 0.894, 21.076], [7.544, 8.75, 25.35], [9.478, 7.583, 13.215], [5.793, 6.352, 23.342], [5.58, 8.906, 18.91], [9.296, 2.353, 24.925], [2.294, 7.606, 24.93], [10.818, 4.833, 21.698], [7.669, 5.276, 21.782], [0.546, 4.943, 23.827], [5.796, 9.075, 23.534], [4.046, 4.942, 23.825], [7.546, 1.057, 25.297], [6.747, 1.676, 15.669], [7.546, 4.94, 23.824], [2.294, 6.356, 23.345], [2.296, 2.353, 24.922], [7.547, 10.191, 23.823], [4.045, 3.499, 25.35], [4.97, 9.468, 15.944], [7.741, 4.559, 16.888], [7.432, 7.926, 18.408], [2.099, 3.815, 19.199], [7.941, 2.005, 17.188], [9.41, 1.726, 13.286], [8.286, 9.065, 14.685], [3.038, 2.699, 17.075], [3.994, 5.019, 21.818], [1.894, 7.159, 15.238], [9.67, 3.215, 15.002], [8.635, 0.742, 14.956], [6.326, 0.885, 20.073], [3.682, 5.985, 17.778], [7.14, 7.931, 13.633], [7.258, 5.472, 14.403], [10.112, 5.7, 14.559], [7.482, 9.938, 21.642], [10.684, 7.058, 16.216], [7.549, 2.637, 21.914], [6.8, 2.13, 10.806], [7.061, 9.134, 16.569], [9.107, 1.323, 20.215], [2.231, 6.318, 20.319], [5.219, 0.818, 16.637], [9.022, 6.818, 18.899], [9.247, 3.566, 17.512], [8.362, 6.082, 12.884], [9.236, 4.155, 19.77], [5.596, 3.327, 15.666], [3.161, 7.398, 18.779], [1.737, 3.978, 14.947]]}, "run_times": ["melt and quench of 2 cells with the learned potential PET-MAD, 64 runs (176 atoms): 2,322 to 5,152 s each on 4 vCPUs (AMD EPYC, Intel Xeon).", "r²SCAN relaxation, 127 runs (176 atoms): 468 to 9,899 s each on 16 vCPUs (AMD EPYC, Intel Xeon).", "HSE06 single point, 4 runs (176 atoms): 691 to 1,403 s each on 16 vCPUs (AMD EPYC, Intel Xeon)."]}